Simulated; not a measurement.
{"formula": "BaBiO3", "space_group": "P2_1/c", "property": "point defect", "of": {"defect": "C on O's site", "site": ["O", "4e", 0.2127, 0.7295, 0.4616]}, "method": {"name": "r²SCAN supercell at one k-point, searched from several starting structures in PBEsol, corrected for its size, and set against HSE06's band edges", "program": "VASP 6.6.1, with our DFT code for the band edges and the permittivity, and pydefect 0.10.1 for the correction", "known_error": "Twenty-four acceptors' levels were 0.26 eV from measured ones on average, and mostly too deep; formation energies were 0.5 eV off for Schottky and Frenkel pairs, nearly all in halides, and a like calculation of neutral oxygen vacancies was 0.8 eV off."}, "notes": ["O₂ is taken as no richer than at 1000 K and 1 bar, and all else is at 0 K."], "caution": "Some of these results are doubtful; see the notes after them.", "structure": {"cell": {"a": 6.2, "b": 6.154, "c": 10.645, "beta": 125.31}, "sites": [["Ba", "4e", 0.243, 0.0103, 0.7491], ["Bi", "2a", 0, 0, 0], ["Bi", "2d", 0.5, 0, 0.5], ["O", "4e", 0.1871, 0.2455, 0.461], ["O", "4e", 0.2127, 0.7295, 0.4616], ["O", "4e", 0.3103, 0.0071, 0.2395]], "relaxed_in": "r²SCAN", "starting_structure": "a measured one from the Crystallography Open Database"}, "values": {"host_band_gap_eV": 0.7, "stable_charges": [0], "further_charges_may_be_stable": true, "transition_levels": [], "formation_energy_with_fermi_level_at_valence_band_top_eV": {"0": 7.21, "-2": 8.95}, "formation_energy_with_fermi_level_in_mid_gap_eV": 7.21, "growth_for_these_energies": {"favours_the_defect": "most", "chemical_potentials_from_elements_at_0_K_eV": {"C": -4.0, "O": -1.13}, "in_equilibrium_with": ["solid Ba₂Bi₂O₅ from the Materials Project", "solid BaBi₂O₄ (structure by analogy)", "solid BaCO₃ from the Materials Project"]}}, "ground_state": {"method": "r²SCAN", "program": "our DFT code", "energy_above_hull_meV_per_atom": 0, "magnetic_order": "none"}, "notes_on_the_results": {"notes": ["Charges from 0 to −2 were calculated, in a supercell of 80 atoms whose images lie 12.3 Å apart. There, at one mean-value k-point, away from Γ, VASP relaxed eleven defect structures with PBEsol, and then, with r²SCAN, the best at each charge that the defect held. A relaxation stops, often at its first step in the second functional, once it is predicted to gain under 4 meV more in the first or 8 meV in the second, and that gain is counted. One that runs out of steps may have up to 50 meV left. The size correction (after Kumagai and Oba) uses a static permittivity of 31 to 39 by axis. Of three sites it is on the one that is lowest at a charge of −2, by 0.06 and 0.07 eV in PBEsol. Its other charges were started only there, and on another site its levels may differ.", "Aligned by the mean electrostatic potential, HSE06's valence-band top lies 0.32 eV below r²SCAN's, and its conduction-band bottom 0.09 eV above r²SCAN's, whose gap is 0.29 eV with the supercell's settings. These values leave out spin–orbit coupling, which narrows the ground state's gap by 0.08 eV. Unless it is said below, a deep level stays put while those edges move, so its depth changes by that edge's shift.", "The defect is neutral at every Fermi level, with no level in the gap. No negative state was found to be stable in the gap (though the crossing (0/−2) lies only 0.17 eV inside the conduction band).", "At a charge of 0, it has 2 O at 1.28 to 1.33 Å, where O had 2 Bi at 2.13 to 2.30 Å (of which 2 Bi are now 2.56 to 4.67 Å away), and lies 2.7 Å off the site, and 3 O atoms have moved 0.7 to 0.9 Å off their sites.", "No run was made at a positive charge, since the search stops where PBEsol shows no level of the defect's own for more holes, so such a state isn't ruled out.", "At a charge of 0 it has moved so far that it is really an interstitial beside a vacancy. Only the nearest neighbours are listed, so longer bonds may be left out.", "The remaining notes are on the crystal's structure and ground state.", "In r²SCAN, a gap as narrow as this crystal's is often half the real one, or less."]}, "run_times": {"this_property": ["Our DFT code, r²SCAN single point (20 atoms, 36 k-points): 12 s on 4 vCPUs (AMD EPYC).", "Our DFT code, r²SCAN single point (20 atoms, 108 k-points): 12 s on 16 vCPUs (AMD EPYC).", "Our DFT code, HSE06 single point with band energies (20 atoms, 48 k-points, bands at 7 k-points): 5.0 min on 16 vCPUs (AMD EPYC).", "Our DFT code, r²SCAN single point with band energies (20 atoms, 75 k-points, bands at 4 k-points): 9 s on 16 vCPUs (AMD EPYC).", "Our DFT code, r²SCAN DFPT Γ-point phonons, permittivity and Born charges with their ground state (20 atoms, 72 k-points, 384-point k-mesh for the density and further k-points of its own for the field's response): 4.7 min on 16 vCPUs (AMD EPYC).", "pydefect, finite-size charge corrections, 9 runs: 2 to 4 s each on 4 vCPUs, summing to 26 s.", "Its runs, timed or not, include those on the perfect crystal, and any on an element, but not those behind its hull of competing phases."]}}